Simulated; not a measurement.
{"film": "amorphous InGaZnO₄", "defect": "an added water molecule", "series": "Water molecules in amorphous InGaZnO₄, from site to site", "method": "Plane-wave PAW DFT in our DFT code, at the one k-point (¼, ¼, ¼) and at the film's own fixed lattice. r²SCAN found the structures, with the middle of a smooth cutoff at 330 eV in the searches and then at 540 eV. HSE06, DD-PBE0 and HISS are single points at those structures, at 510 eV. DD-PBE0 has 1/ε∞ = 0.276 of exact exchange, by the film's calculated ε∞, and HISS is a double range-separated hybrid. An even number of electrons was relaxed without spin, and then tested for a lower magnetic state in r²SCAN, but not in the hybrids. \"HSE06, relaxed\" is no single point, but has each structure converged again in HSE06. At each charge DFT relaxed starting structures about the site. Where a first round of those gave a form of the wanted sort, with an even number of electrons, a learned potential proposed more. The lowest form of that sort was taken, which needn't be the lowest in the cell. Where hops were searched, it then settled, step by step, into any lower minimum that it reaches with its charge kept, either over less than 0.2 eV or, if that minimum is no hop away, by a way no higher than its lowest hop. The film wasn't annealed about it. Only the neutral molecule was searched, whole or split into two hydroxyls. For those, each H in turn was also tried on every O within 6 Å of the chosen one, so they needn't be neighbours. The first starts lay within about 3.5 Å of the chosen O, and were followed wherever they relaxed to. No dispersion correction was added, which would lower a molecule's energy in the film. Its turning and rattling are treated as harmonic vibrations, which is crude in a wide void. A formation energy counts from the free molecule at rest. The edges are from a 2×2×2 mesh through Γ. Electrons that spread over more than a quarter of the atoms are the band's, and give no value. Atoms' charges and spins, lengths and harmonic wavenumbers are r²SCAN's, the last with all but the defect's own atoms held. A free energy adds the ideal gases, those atoms' modes and an O₂'s spin states, less the chosen O's three modes for each O of the film that those atoms include or replace, and no other change in the film's vibrations or edges. To see whether the glass itself had relaxed, each of r²SCAN's forms was undone and relaxed, which can miss a gain. A form one hop away wasn't, and may include one. It's the end of a hop that was recorded, and others may end lower. In, Ga and Zn count as bonded to O, F or N within 2.65, 2.35 and 2.5 Å, and to Cl within 0.35 more. Two anions are bonded within 2.1 Å, or 2.3 with Cl. A metal's count of O leaves out an added O₂. Its bond to O is broken or made if it passes that length by 0.15 Å on both sides. Coordinates are in Å from the middle of the defect's anions, or from the O that has most of a lone hole, as are a form's distances to the chosen site and to other forms. The film's change leaves out any atom that is added or taken out, with its bonds.", "film's_making": "The film is modelled by 8 cubic, periodic and stoichiometric cells of 168 atoms, with no surface and no hydrogen of their own. A learned potential cooled each from a melt, at 10 K/ps from 1,900 to 700 K, at no pressure. r²SCAN relaxed the cells to zero pressure, though a cube keeps a shear stress of about 1 GPa, and aged them: it put a vacancy (neutral, and +2) or a proton at each O, or a hydride beside each metal atom, relaxed, undid that and relaxed again, and kept any form that was over 0.04 eV lower with no O–O or metal–metal bond. A wider search can still find lower ones. A sputtered or ALD film isn't made so, and its structure may differ.", "known_errors": "At 30 sites of ten such defects in three compositions, r²SCAN's search was repeated with up to twice the starts and other random shakes. Of their 55 forms, 51 kept their energy within 0.05 eV. The other four differed by 0.3 to 0.5 eV (20 to 35% of r²SCAN's mean gap), two each way, so a search can miss a lower form. In cells four times as large, relaxed again in r²SCAN at the lower cutoff and with no new search, 55 formation energies moved by 0.13 eV, and 39 levels by 0.12 (root mean squares; both about 9% of that gap). Those of charged added O, of two holes and of two trapped electrons moved by up to 0.5. At the same structures, 16 r²SCAN levels differed in VASP by 0.04 eV, and 47 formation energies by 0.08 (root mean squares; 3 and 6% of that gap).", "lab_check": "No energy or level of this defect in an amorphous film was compared with a measurement, so those and their trends with composition are unchecked. In crystals, the enthalpies of making Zn(OH)₂, GaOOH and In(OH)₃ from their metals' oxides and water vapour were compared with measured ones, at 298 K and with r²SCAN's harmonic modes. HSE06's were 20% off (0.14 eV for each H₂O; a root mean square), within our bar of 0.2 eV, DD-PBE0's 19%, HISS's 18% and r²SCAN's 6%. HSE06's changes between metals were off by 97% of the measured changes (0.2 eV), which misses our bar of 50%, mostly as it binds GaOOH's water too weakly. The other hybrids' were about as far off, and r²SCAN's by 25%.", "cell": {"atoms": "In24 Ga24 Zn24 O96", "side_Å": 12.85, "film's_density_g/cm³": 5.84}, "site": "cell 7, site 95, an O that was chosen beside its cell's widest void, though its defect then led to a lower form of the cell", "cell's_gap_eV": {"r²SCAN": 1.31, "HSE06": 2.43, "DD-PBE0": 3.38, "HISS": 3.34, "HSE06, relaxed": 2.5}, "charges": [{"charge": "0", "starting_structures": "181", "it_is": "two hydroxyls", "its_anions": [{"atom": "O", "its_metals_(and_how_many_O_each_has)": "In at 2.15 Å (6 O), In at 2.25 Å (6 O), Ga at 2.27 Å (6 O)", "Bader_charge_e": -1.29}, {"atom": "O", "its_metals_(and_how_many_O_each_has)": "Zn at 2.05 Å (5 O), Zn at 2.12 Å (5 O), In at 2.38 Å (6 O)", "Bader_charge_e": -1.28}], "hydrogen": [{"nearest_O_Å": 0.985, "next_O_Å": 1.77, "between_those_O_Å": 2.71, "nearest_O's_metals": "Zn at 2.05 Å (5 O), Zn at 2.12 Å (5 O), In at 2.38 Å (6 O)", "other_H_Å": 5.204, "Bader_charge_e": 0.59}, {"nearest_O_Å": 0.971, "next_O_Å": 1.91, "between_those_O_Å": 2.77, "nearest_O's_metals": "In at 2.15 Å (6 O), In at 2.25 Å (6 O), Ga at 2.27 Å (6 O)", "other_H_Å": 5.204, "Bader_charge_e": 0.59}], "from_the_chosen_site_Å": 1.58, "film's_change": {"furthest_move": "O by 0.63 Å", "move_over_0.5_Å": "1 O", "bonds_broken": "1 In–O", "bonds_made": "1 Zn–O"}, "atoms_within_3.5_Å_xyz": "Zn -0.48 0.61 0.92; O -0.34 1.07 -1.01; Zn 1.36 0.17 -1.36; O 1.36 0.05 1.53; H -0.34 -1.99 -0.75; O 1.56 -1.74 -0.68; O -1.75 -0.82 1.61; Ga 1.69 -1.72 1.16; O -1.06 -2.63 -0.70; O 1.06 2.63 0.70; H 0.68 2.54 1.61; O -1.68 1.82 1.86; In -2.04 0.85 -2.24; O -2.94 -0.72 -1.15; Zn -0.11 3.21 -0.97; Ga -2.83 -1.76 0.42; O 2.91 1.40 -1.01", "its_own_atoms'_wavenumbers_cm⁻¹": [3599, 3313, 1040, 924, 878, 753, 461, 394, 361, 335, 284, 241], "formation_energy_eV": {"r²SCAN": -0.6, "HSE06": -0.28, "DD-PBE0": -0.34, "HISS": -0.49, "HSE06, relaxed": -0.27}, "to_add_for_a_free_energy_eV": {"against": "0.01 bar of H₂O", "100 °C": 0.85}, "lowest_form_of_the_other_sort": {"it_is": "a whole molecule", "its_anions": [{"atom": "O", "its_metals_(and_how_many_O_each_has)": "In at 2.23 Å (7 O)", "Bader_charge_e": -1.28}], "hydrogen": [{"nearest_O_Å": 1.011, "next_O_Å": 1.5, "between_those_O_Å": 2.5, "nearest_O's_metals": "In at 2.23 Å (7 O)", "other_H_Å": 1.625, "Bader_charge_e": 0.64}, {"nearest_O_Å": 0.988, "next_O_Å": 1.64, "between_those_O_Å": 2.6, "nearest_O's_metals": "In at 2.23 Å (7 O)", "other_H_Å": 1.625, "Bader_charge_e": 0.62}], "from_the_chosen_site_Å": 2.67, "film's_change": {"furthest_move": "O by 0.20 Å"}, "atoms_within_3.5_Å_xyz": "O 0.00 0.00 0.00; H 0.72 -0.67 0.02; H -0.42 -0.01 -0.92; In -1.67 -0.58 1.36; O -0.91 0.16 -2.32; O -1.50 1.79 1.09; O 1.65 -1.95 0.45; O 0.04 -0.20 2.73; O -1.28 -2.58 -0.01; Zn 0.06 1.82 2.35; Ga 0.29 1.53 -2.62; Zn 1.65 -1.31 2.34; Ga 0.44 -3.10 -0.35; O 1.62 2.50 1.34; Zn -1.53 2.90 -0.52; O 0.20 3.05 -1.54; O 3.42 0.30 -0.06; O -3.42 -0.49 0.12", "its_own_atoms'_wavenumbers_cm⁻¹": [3222, 2768, 1623, 1119, 917, 816, 373, 314, 241], "formation_energy_eV": {"r²SCAN": -0.42, "HSE06": -0.1, "DD-PBE0": -0.13, "HISS": -0.22, "HSE06, relaxed": -0.1}, "to_add_for_a_free_energy_eV": {"against": "0.01 bar of H₂O", "100 °C": 0.86}}}], "two_hydroxyls_over_the_whole_molecule_eV": {"r²SCAN": -0.18, "HSE06": -0.18, "DD-PBE0": -0.2, "HISS": -0.27, "HSE06, relaxed": -0.17}, "notes": ["Adding this defect and undoing it lowered the cell by 0.72 eV in r²SCAN, so the search began again from the lower cell, in which the chosen O may have moved, and all values are counted from that."], "note_on_the_runs": "A run of rough relaxations has up to four, with the time of all and the steps of the longest.", "run_times": ["rough r²SCAN relaxations of a search, in our DFT code, 145 runs (168 to 171 atoms): 60 to 2,557 s each on 4 vCPUs (AMD EPYC, Intel Xeon).", "relaxations with a learned potential, and not DFT, 3 runs (171 atoms): 6 to 10 s each on one shared H100.", "r²SCAN relaxation and single point, in our DFT code, 4 runs (168 to 171 atoms): 153 to 279 s each on 8 vCPUs (AMD EPYC, AMD EPYC 9755).", "single points in HSE06, DD-PBE0, HISS, with the search for lower states, in our DFT code, 2 runs (171 atoms): 54 to 56 s each on one H100.", "HSE06 relaxation and single point, in our DFT code, 2 runs (171 atoms): 25 to 28 s each on one H100.", "r²SCAN force constants by finite differences, in our DFT code, 3 runs (168 to 171 atoms): 439 to 1,222 s each on 8 vCPUs (AMD EPYC 9755, Intel Xeon).", "the molecule H₂O in each method, with its modes, in our DFT code (3 atoms): 145 s on 8 vCPUs (AMD EPYC).", "rough r²SCAN relaxations of a search, in our DFT code (168 atoms): 43 s on 8 vCPUs (AMD EPYC).", "single points in HSE06, DD-PBE0, HISS, with the search for lower states, in our DFT code (168 atoms): 748 s on 16 vCPUs (AMD EPYC 9R45).", "HSE06 relaxation and single point, in our DFT code (168 atoms): 640 s on 16 vCPUs (AMD EPYC 9755).", "single points in r²SCAN, HSE06, DD-PBE0, HISS, with the search for lower states, in our DFT code (168 atoms): 152 s on one H100.", "single points in HSE06, with the search for lower states, in our DFT code (168 atoms): 42 s on one H100.", "r²SCAN relaxation and single point, in our DFT code (168 atoms): 13 s on one H200."]}